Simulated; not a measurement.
{"series": "Responses to fields and strains: ZrO2 with n N on anion sites and n H on anion sites, in a cell of 32 formula units, stress-free", "what_changes": "the number n", "about": "These values are gathered from the members' own records, and the series may have further members that aren't given here. A pair of members is compared in the methods that have both. The methods disagree on it if two put it in opposite orders, each by more than any stated margin, and it's otherwise too close to tell if one is within that margin. Signs are counted likewise. A percentage is null where the mean size is within the margin. Agreement between methods doesn't show that they're right.", "quantities": [{"quantity": "the polar phase's mean static permittivity", "methods_and_checks": ["DFT, for one domain at 0 K, from structures that the learned potential PET-MAD proposed. Each functional has its own relaxations. Against measurements, the static permittivity of stress-free cells in r²SCAN+rVV10 had errors of −31 to +145% (8 values) in HfO2 and its alloys and −11 to +27% (6 values) in ZrO2 and its alloys."], "members": [{"member": "n = 0 (Zr32O64)", "r²SCAN+rVV10": 25.0, "r²SCAN": 25.8, "PBEsol": 26.4, "LDA": 24.5, "HSE06": 24.8}, {"member": "n = 1 (Zr32O62NH)", "r²SCAN+rVV10": 25.0, "r²SCAN": 25.8, "PBEsol": 26.2, "LDA": 24.5, "HSE06": 24.7}, {"member": "n = 2 (Zr32O60N2H2)", "r²SCAN+rVV10": 24.9, "r²SCAN": 25.7, "PBEsol": 26.1, "LDA": 24.4, "HSE06": 24.6}], "agreement": {"margin": 0.2, "all methods": {"on_each_member's_sign": {"agree": 3, "disagree": 0}, "on_each_pair's_order": {"agree": 0, "disagree": 0, "too_close_to_tell": 3}}, "r²SCAN against r²SCAN+rVV10": {"on_each_member's_sign": {"agree": 3, "disagree": 0}, "on_each_pair's_order": {"agree": 0, "disagree": 0, "too_close_to_tell": 3}, "mean_difference": 0.8, "mean_absolute_difference_as_percent_of_the_mean_size": 3.2, "mean_absolute_difference_in_changes_between_members_as_percent_of_their_mean_size": null}, "PBEsol against r²SCAN+rVV10": {"on_each_member's_sign": {"agree": 3, "disagree": 0}, "on_each_pair's_order": {"agree": 0, "disagree": 0, "too_close_to_tell": 3}, "mean_difference": 1.27, "mean_absolute_difference_as_percent_of_the_mean_size": 5.1, "mean_absolute_difference_in_changes_between_members_as_percent_of_their_mean_size": null}, "LDA against r²SCAN+rVV10": {"on_each_member's_sign": {"agree": 3, "disagree": 0}, "on_each_pair's_order": {"agree": 0, "disagree": 0, "too_close_to_tell": 3}, "mean_difference": -0.5, "mean_absolute_difference_as_percent_of_the_mean_size": 2.0, "mean_absolute_difference_in_changes_between_members_as_percent_of_their_mean_size": null}, "HSE06 against r²SCAN+rVV10": {"on_each_member's_sign": {"agree": 3, "disagree": 0}, "on_each_pair's_order": {"agree": 0, "disagree": 0, "too_close_to_tell": 3}, "mean_difference": -0.267, "mean_absolute_difference_as_percent_of_the_mean_size": 1.1, "mean_absolute_difference_in_changes_between_members_as_percent_of_their_mean_size": null}}}, {"quantity": "the polar phase's e33, in C/m²", "methods_and_checks": ["DFT, for one domain at 0 K, from structures that the learned potential PET-MAD proposed. Each functional has its own relaxations. Signs are for an axis along the polarisation, as counted from the fluorite structure. This quantity wasn't checked against measurements in HfO2 or ZrO2."], "members": [{"member": "n = 0 (Zr32O64)", "r²SCAN+rVV10": -1.66, "r²SCAN": -1.48, "PBEsol": -1.56, "LDA": -1.78, "HSE06": -1.41}, {"member": "n = 1 (Zr32O62NH)", "r²SCAN+rVV10": -1.45, "r²SCAN": -1.27, "PBEsol": -1.37, "LDA": -1.58, "HSE06": -1.2}, {"member": "n = 2 (Zr32O60N2H2)", "r²SCAN+rVV10": -1.23, "r²SCAN": -1.05, "PBEsol": -1.18, "LDA": -1.38, "HSE06": -1.0}], "agreement": {"margin": 0.015, "all methods": {"on_each_member's_sign": {"agree": 3, "disagree": 0}, "on_each_pair's_order": {"agree": 3, "disagree": 0}}, "r²SCAN against r²SCAN+rVV10": {"on_each_member's_sign": {"agree": 3, "disagree": 0}, "on_each_pair's_order": {"agree": 3, "disagree": 0}, "mean_difference": 0.18, "mean_absolute_difference_as_percent_of_the_mean_size": 12.4, "mean_absolute_difference_in_changes_between_members_as_percent_of_their_mean_size": 0.0}, "PBEsol against r²SCAN+rVV10": {"on_each_member's_sign": {"agree": 3, "disagree": 0}, "on_each_pair's_order": {"agree": 3, "disagree": 0}, "mean_difference": 0.0767, "mean_absolute_difference_as_percent_of_the_mean_size": 5.3, "mean_absolute_difference_in_changes_between_members_as_percent_of_their_mean_size": 11.6}, "LDA against r²SCAN+rVV10": {"on_each_member's_sign": {"agree": 3, "disagree": 0}, "on_each_pair's_order": {"agree": 3, "disagree": 0}, "mean_difference": -0.133, "mean_absolute_difference_as_percent_of_the_mean_size": 9.2, "mean_absolute_difference_in_changes_between_members_as_percent_of_their_mean_size": 7.0}, "HSE06 against r²SCAN+rVV10": {"on_each_member's_sign": {"agree": 3, "disagree": 0}, "on_each_pair's_order": {"agree": 3, "disagree": 0}, "mean_difference": 0.243, "mean_absolute_difference_as_percent_of_the_mean_size": 16.8, "mean_absolute_difference_in_changes_between_members_as_percent_of_their_mean_size": 4.7}}}, {"quantity": "the polar phase's d33 with its plane clamped, in pm/V", "methods_and_checks": ["DFT, for one domain at 0 K, from structures that the learned potential PET-MAD proposed. Each functional has its own relaxations. Signs are for an axis along the polarisation, as counted from the fluorite structure. This quantity wasn't checked against measurements in HfO2 or ZrO2."], "members": [{"member": "n = 0 (Zr32O64)", "r²SCAN+rVV10": -4.43, "r²SCAN": -3.9, "PBEsol": -4.29, "LDA": -4.76, "HSE06": -3.56}, {"member": "n = 1 (Zr32O62NH)", "r²SCAN+rVV10": -3.81, "r²SCAN": -3.3, "PBEsol": -3.71, "LDA": -4.17, "HSE06": -3.0}, {"member": "n = 2 (Zr32O60N2H2)", "r²SCAN+rVV10": -3.19, "r²SCAN": -2.72, "PBEsol": -3.16, "LDA": -3.58, "HSE06": -2.48}], "agreement": {"margin": 0.05, "all methods": {"on_each_member's_sign": {"agree": 3, "disagree": 0}, "on_each_pair's_order": {"agree": 3, "disagree": 0}}, "r²SCAN against r²SCAN+rVV10": {"on_each_member's_sign": {"agree": 3, "disagree": 0}, "on_each_pair's_order": {"agree": 3, "disagree": 0}, "mean_difference": 0.503, "mean_absolute_difference_as_percent_of_the_mean_size": 13.2, "mean_absolute_difference_in_changes_between_members_as_percent_of_their_mean_size": 4.8}, "PBEsol against r²SCAN+rVV10": {"on_each_member's_sign": {"agree": 3, "disagree": 0}, "on_each_pair's_order": {"agree": 3, "disagree": 0}, "mean_difference": 0.09, "mean_absolute_difference_as_percent_of_the_mean_size": 2.4, "mean_absolute_difference_in_changes_between_members_as_percent_of_their_mean_size": 8.9}, "LDA against r²SCAN+rVV10": {"on_each_member's_sign": {"agree": 3, "disagree": 0}, "on_each_pair's_order": {"agree": 3, "disagree": 0}, "mean_difference": -0.36, "mean_absolute_difference_as_percent_of_the_mean_size": 9.4, "mean_absolute_difference_in_changes_between_members_as_percent_of_their_mean_size": 4.8}, "HSE06 against r²SCAN+rVV10": {"on_each_member's_sign": {"agree": 3, "disagree": 0}, "on_each_pair's_order": {"agree": 3, "disagree": 0}, "mean_difference": 0.797, "mean_absolute_difference_as_percent_of_the_mean_size": 20.9, "mean_absolute_difference_in_changes_between_members_as_percent_of_their_mean_size": 12.9}}}, {"quantity": "the tetragonal phase's mean static permittivity", "methods_and_checks": ["DFT, for one domain at 0 K, from structures that the learned potential PET-MAD proposed. Each functional has its own relaxations. Against measurements, the static permittivity of stress-free cells in r²SCAN+rVV10 had errors of −31 to +145% (8 values) in HfO2 and its alloys and −11 to +27% (6 values) in ZrO2 and its alloys."], "members": [{"member": "n = 0 (Zr32O64)", "r²SCAN+rVV10": 48.7, "r²SCAN": 56.8, "PBEsol": 51.5, "LDA": 40.2, "HSE06": 52.3}, {"member": "n = 1 (Zr32O62NH)", "r²SCAN+rVV10": 47.0, "r²SCAN": 54.9, "PBEsol": 49.9, "LDA": 39.4, "HSE06": 50.6}, {"member": "n = 2 (Zr32O60N2H2)", "r²SCAN+rVV10": 45.1, "r²SCAN": 51.4, "PBEsol": 47.6, "LDA": 38.7, "HSE06": 47.4}], "agreement": {"margin": 0.4, "all methods": {"on_each_member's_sign": {"agree": 3, "disagree": 0}, "on_each_pair's_order": {"agree": 3, "disagree": 0}}, "r²SCAN against r²SCAN+rVV10": {"on_each_member's_sign": {"agree": 3, "disagree": 0}, "on_each_pair's_order": {"agree": 3, "disagree": 0}, "mean_difference": 7.43, "mean_absolute_difference_as_percent_of_the_mean_size": 15.8, "mean_absolute_difference_in_changes_between_members_as_percent_of_their_mean_size": 50.0}, "PBEsol against r²SCAN+rVV10": {"on_each_member's_sign": {"agree": 3, "disagree": 0}, "on_each_pair's_order": {"agree": 3, "disagree": 0}, "mean_difference": 2.73, "mean_absolute_difference_as_percent_of_the_mean_size": 5.8, "mean_absolute_difference_in_changes_between_members_as_percent_of_their_mean_size": 11.1}, "LDA against r²SCAN+rVV10": {"on_each_member's_sign": {"agree": 3, "disagree": 0}, "on_each_pair's_order": {"agree": 3, "disagree": 0}, "mean_difference": -7.5, "mean_absolute_difference_as_percent_of_the_mean_size": 16.0, "mean_absolute_difference_in_changes_between_members_as_percent_of_their_mean_size": 58.3}, "HSE06 against r²SCAN+rVV10": {"on_each_member's_sign": {"agree": 3, "disagree": 0}, "on_each_pair's_order": {"agree": 3, "disagree": 0}, "mean_difference": 3.17, "mean_absolute_difference_as_percent_of_the_mean_size": 6.7, "mean_absolute_difference_in_changes_between_members_as_percent_of_their_mean_size": 36.1}}}, {"quantity": "the monoclinic phase's mean static permittivity", "methods_and_checks": ["DFT, for one domain at 0 K, from structures that the learned potential PET-MAD proposed. Each functional has its own relaxations. Against measurements, the static permittivity of stress-free cells in r²SCAN+rVV10 had errors of −31 to +145% (8 values) in HfO2 and its alloys and −11 to +27% (6 values) in ZrO2 and its alloys."], "members": [{"member": "n = 0 (Zr32O64)", "r²SCAN+rVV10": 19.8, "r²SCAN": 20.1, "PBEsol": 20.6, "LDA": 19.5, "HSE06": 19.2}, {"member": "n = 1 (Zr32O62NH)", "r²SCAN+rVV10": 19.6, "r²SCAN": 20.0, "PBEsol": 20.5, "LDA": 19.3, "HSE06": 19.2}, {"member": "n = 2 (Zr32O60N2H2)", "r²SCAN+rVV10": 19.5, "r²SCAN": 19.9, "PBEsol": 20.3, "LDA": 19.2, "HSE06": 19.1}], "agreement": {"margin": 0.2, "all methods": {"on_each_member's_sign": {"agree": 3, "disagree": 0}, "on_each_pair's_order": {"agree": 0, "disagree": 0, "too_close_to_tell": 3}}, "r²SCAN against r²SCAN+rVV10": {"on_each_member's_sign": {"agree": 3, "disagree": 0}, "on_each_pair's_order": {"agree": 0, "disagree": 0, "too_close_to_tell": 3}, "mean_difference": 0.367, "mean_absolute_difference_as_percent_of_the_mean_size": 1.9, "mean_absolute_difference_in_changes_between_members_as_percent_of_their_mean_size": 33.3}, "PBEsol against r²SCAN+rVV10": {"on_each_member's_sign": {"agree": 3, "disagree": 0}, "on_each_pair's_order": {"agree": 1, "disagree": 0, "too_close_to_tell": 2}, "mean_difference": 0.833, "mean_absolute_difference_as_percent_of_the_mean_size": 4.2, "mean_absolute_difference_in_changes_between_members_as_percent_of_their_mean_size": 33.3}, "LDA against r²SCAN+rVV10": {"on_each_member's_sign": {"agree": 3, "disagree": 0}, "on_each_pair's_order": {"agree": 1, "disagree": 0, "too_close_to_tell": 2}, "mean_difference": -0.3, "mean_absolute_difference_as_percent_of_the_mean_size": 1.5, "mean_absolute_difference_in_changes_between_members_as_percent_of_their_mean_size": 0.0}, "HSE06 against r²SCAN+rVV10": {"on_each_member's_sign": {"agree": 3, "disagree": 0}, "on_each_pair's_order": {"agree": 0, "disagree": 0, "too_close_to_tell": 3}, "mean_difference": -0.467, "mean_absolute_difference_as_percent_of_the_mean_size": 2.4, "mean_absolute_difference_in_changes_between_members_as_percent_of_their_mean_size": 66.7}}}]}